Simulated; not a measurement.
{"formula": "RuCuSn4", "space_group": "I4/mcm", "property": "optical response and colour of a metal", "method": {"name": "r²SCAN", "program": "dft", "known_error": "In our tests on 21 metals, its reflectance near 633 nm missed the measured one by 4 percentage points in the median, but by 19 to 28 in copper, TiN and AuAl₂, and in an earlier test by 38 in VN."}, "notes": ["The spectrum is that of independent particles, without local fields or spin–orbit coupling. The free electrons' damping isn't calculated, but taken as 0.1 eV. The transitions between bands are smeared by 0.1 eV, and their lifetimes, which would smooth peaks and dips, are left out.", "A reflectance is a flat surface's at normal incidence, and the colour is that of its mirror reflection in daylight. They and ε are means over polarisations. The film is free-standing and has that mean ε, and the sunlight is AM1.5G. The sphere is far smaller than the wavelength, and a value for a range is a mean over photon energy.", "The lowest plasmon is taken as the first energy at which ε₁ rises through zero with an ε₂ under 2, or under 5 if that zero is sharp. The strongest peak of energy loss can lie far higher. Over 8 eV ε₁ often grazes zero, so the plasmon can be many eV wide, and another zero could have counted. Its energy hasn't been tested against measurement.", "The remaining notes are on the crystal's structure and ground state.", "r²SCAN puts grey tin, the reference for Sn, about 0.1 eV per atom too far below white tin, the metal (against the real difference in Mehl et al., arXiv:2010.07168). So a metal's formation energy can be about 0.1 eV too high for each Sn atom, as our fit to measured intermetallics also finds, with a wide scatter. That changes its energy above the hull only where elemental Sn is a competing phase."], "structure": {"cell": {"a": 6.614, "c": 11.057}, "sites": [["Ru", "4a", 0, 0, 0.25], ["Cu", "4c", 0, 0, 0], ["Sn", "16l", 0.1589, 0.6589, 0.1351]], "relaxed_in": "r²SCAN", "starting_structure": "a calculated one from the Alexandria database"}, "values": {"unscreened_plasma_energy_of_free_electrons_eV": 3.78, "least_unscreened_plasma_energy_over_polarisations_eV": 3.55, "polarisation_of_plasmon_and_onset": "along c", "lowest_plasmon_eV": 14.35, "interband_onset_eV": null, "reflectance_percent": {"450 nm": 58, "550 nm": 56, "633 nm": 53, "650 nm": 52}, "permittivity_at_633_nm": {"ε1": 18, "ε2": 25}, "interband_ε2": {"0.5 eV": 36, "0.75 eV": 20, "1 eV": 20, "1.25 eV": 23, "1.5 eV": 23, "2 eV": 27, "3 eV": 23, "5 eV": 11}, "colour_CIELAB": {"L*": 79, "a*": -1, "b*": -1, "C*": 1}, "sunlight_absorbed_by_an_opaque_piece_percent": 45, "daylight_through_a_10_nm_film_percent": 14, "width_of_hyperbolic_range_eV": 0.0, "absorption_of_a_small_sphere_in_water_um2_per_um3": {"400 to 700 nm": 8.5, "700 to 1350 nm": 4.0}, "mean_interband_ε2_from_800_to_2500_nm": 23}, "ground_state": {"method": "r²SCAN", "program": "dft", "energy_above_hull_meV_per_atom": 50, "magnetic_order": "none"}, "notes_on_the_results": {"notes": ["The free electrons' plasma energy is 3.78 eV (3.5 across c and 4.2 along c). The plasmon is given for light polarised along c, where the crystal conducts best. That polarisation's ε₁ first rises through zero at 0.84 eV, but with an ε₂ of 26 that is too damped to count as a plasmon. The lowest zero that is sharp, or has little loss, is the plasmon at 14.35 eV.", "Up to 8 eV, the mean ε₂ of the transitions between bands has a local peak of 29 at 2.2 eV. For light polarised along c, the ε₂ of the transitions between bands is already over 1 at 0.3 eV, the lowest energy that is looked at, so no onset is given. A clear window, in which it stays under 1 just above the plasmon, is looked for only where the plasmon lies under 5 eV.", "The absorption of a small sphere of it in water has no strong, clear peak between 0.5 and 5 eV, but rises to 42 μm² per μm³ by 5 eV. The sphere's plasmon needs ε₁ near −3.5 and a small ε₂.", "From 2.71 eV to 3.03 eV, ε₁ is negative for one polarisation and positive for another, and that is the widest of several such stretches. But to count as hyperbolic it has to be larger in size than ε₂ in both, and no such range is 0.05 eV wide. Within that stretch it comes nearest at 2.88 eV, where ε is −3.0 + 25i across c and 6.0 + 23i along c."]}, "run_times": {"this_property": ["r²SCAN single point with independent-particle optics (12 atoms, 245 k-points, 172 bands, k·p interpolation between the k-points): 1.9 min on 4 vCPUs (AMD EPYC)."]}}